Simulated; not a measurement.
{"formula": "RaSr2Po3", "space_group": "P-3m1", "property": "effective masses", "method": {"name": "r²SCAN+rVV10 without spin–orbit coupling or phonons, as the bare bands' conductivity masses, averaged over each edge's carriers at 300 K", "program": "The DFT code and BoltzTraP2 26.3.1", "known_error": "Without spin–orbit coupling, masses in compounds of Tl, Pb, Bi, Po or At can be far off, and in our tests on two lead chalcogenides were about four times the measured ones or more."}, "notes": ["A carrier's mass is the harmonic mean over directions.", "The distance to the next band is the least at one k-point, among the states within 0.1 eV of the edge.", "Spin–orbit coupling on its heavy atoms can change the masses markedly.", "The remaining notes are on the crystal's structure and ground state.", "Nearly all the compounds of Po and Ra from which the hull is built are copies of like elements' compounds, so a missing competing phase is likelier than usual.", "Without spin–orbit coupling, the gap in r²SCAN+rVV10 of a compound of Pb, Bi or Po can be far wider than the real one, as it is in PbTe and Bi₂Te₃.", "With spin–orbit coupling a gap in r²SCAN+rVV10 is usually too narrow, so it needn't be nearer the real one than the gap without."], "structure": {"cell": {"a": 4.938, "c": 12.134}, "sites": [["Ra", "1a", 0, 0, 0], ["Sr", "2d", "1/3", "2/3", 0.3418], ["Po", "1b", 0, 0, 0.5], ["Po", "2d", "1/3", "2/3", 0.8156]], "relaxed_in": "r²SCAN+rVV10", "starting_structure": "a guess, made by putting other elements into another crystal's structure, with its cell estimated from like compounds, by learned potentials and a fit to DFT's volumes"}, "values": {"electron_mass_mₑ": 0.37, "electron_masses_by_direction_mₑ": {"in the ab plane": 0.37, "along c": 0.36}, "electron_density_of_states_mass_mₑ": 0.92, "effective_density_of_conduction_states_at_300_K_per_cm3": 2.2e+19, "conduction_bottom_at": "M", "distance_to_the_next_conduction_band_eV": 1.22, "hole_mass_mₑ": 0.62, "hole_masses_by_direction_mₑ": {"in the ab plane": 0.67, "along c": 0.56}, "hole_density_of_states_mass_mₑ": 0.73, "effective_density_of_valence_states_at_300_K_per_cm3": 1.6e+19, "valence_top_at": "Γ", "distance_to_the_next_valence_band_eV": 0.0}, "ground_state": {"method": "r²SCAN+rVV10", "program": "dft", "energy_above_hull_meV_per_atom": 13, "magnetic_order": "none"}, "run_times": {"this_property": ["r²SCAN+rVV10 single point with band energies (6 atoms, 50 k-points, bands at 31 k-points): 18 s on 4 vCPUs (Intel Xeon).", "r²SCAN+rVV10 single point with band energies, 5 runs (6 atoms, 50 k-points): from 16 s (bands at 176 k-points) to 25 s (bands at 320 k-points) on 16 vCPUs (Intel Xeon), summing to 94 s.", "BoltzTraP2, band interpolation and Boltzmann transport (6 atoms, 5 bands, 686 irreducible k-points): 18 s on 4 vCPUs (AMD EPYC).", "Together these used 27 vCPU-minutes."]}}